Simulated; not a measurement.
{"formula": "BaHo2S4", "space_group": "Pnma", "property": "orbital make-up of the electronic states", "method": {"name": "r²SCAN+rVV10, with Löwdin's projections of the states", "program": "our DFT code", "known_error": "In our tests on 61 crystals, our DFT code and VASP agreed within 0.05 eV on a centre and 1 point on a share nine times in ten, but another choice of orbitals often changes a share by 10 to 60% of itself, and typically moves a centre by 0.1 eV, or by 0.3 for an early metal's d and 0.7 for a metal's p."}, "notes": ["Our DFT code projects the states on free atoms' orbitals, made orthogonal by Löwdin's method, and our own script averages over energy, so counts and shares are approximate.", "A shell's centre is the mean energy of the middle 80% of its filled states, over all its element's atoms, and its marks are the means around their 10% and 90% points. Its count includes its share of the bonds, so a formally empty shell has one too.", "Energies are from the valence-band top, and states are counted down to −17 eV. A shell may have gaps between its marks, so its centre is a mean and needn't be a level. Weight in a distant band can pull a mark far out, and the centre too.", "The shares of the highest filled and the lowest empty state are means over any states that are degenerate with them. Those within 0.3 eV can differ, since a flatter band nearby can outweigh that state.", "The rest of the states lies in shells that aren't named, such as most elements' outer s, or in no orbital, as between the atoms. Most metals' empty p shells aren't projected on, so their neighbours' counts and shares take in part of that weight.", "The empty d shell of Ba is projected on for the shares, and not for the counts.", "The d shells of Ba and Ho are wide enough to take in part of the neighbours' states, so their weight in the filled states can be too high.", "These states are calculated without spin–orbit coupling, which would split Ba 5p.", "The remaining notes are on the crystal's structure and ground state.", "Ho is calculated as trivalent, with its 4f electrons held in the core, so their moment and levels are left out. Its PAW file is pslibrary's, regenerated with an added f projector that was set by agreement with VASP.", "The gap in r²SCAN+rVV10 is usually too narrow, but the 4f levels that are left out, above all Pr's and Tb's, can really lie inside a wide gap, and make the real one narrower still."], "values": {"filled_shells": {"Ba 5p": {"electrons_per_atom": 6.0, "centre_eV": -11.93, "lower_mark_eV": -12.7, "upper_mark_eV": -10.8}, "Ho 5d": {"electrons_per_atom": 1.8, "centre_eV": null, "lower_mark_eV": null, "upper_mark_eV": -1.1}, "S 3p": {"electrons_per_atom": 4.9, "centre_eV": -1.74, "lower_mark_eV": -3.0, "upper_mark_eV": -0.7}}, "shares_within_0.3_eV_of_the_valence_band_top_percent": {"S 3p": 94, "Ho 5d": 3, "Ba 5d": 1, "the rest": 2}, "shares_within_0.3_eV_of_the_conduction_band_bottom_percent": {"Ho 5d": 51, "Ba 5d": 36, "S 3p": 5, "the rest": 8}, "shares_of_the_highest_filled_state_percent": {"S 3p": 96, "Ho 5d": 2, "the rest": 2}, "shares_of_the_lowest_empty_state_percent": {"Ho 5d": 51, "Ba 5d": 37, "S 3p": 3, "the rest": 9}}, "structure": {"cell": {"a": 12.178, "b": 4.003, "c": 14.414}, "sites": [["Ba", "4c", 0.2423, 0.25, 0.1622], ["Ho", "4c", 0.0673, 0.25, 0.3918], ["Ho", "4c", 0.0787, 0.25, 0.8985], ["S", "4c", 0.0815, 0.25, 0.5771], ["S", "4c", 0.2925, 0.25, 0.8378], ["S", "4c", 0.3756, 0.25, 0.5232], ["S", "4c", 0.4778, 0.25, 0.2829]], "relaxed_in": "r²SCAN+rVV10", "starting_structure": "a calculated one from the Materials Project"}, "ground_state": {"method": "r²SCAN+rVV10", "program": "our DFT code", "energy_above_hull_meV_per_atom": 0, "magnetic_order_without_4f_moments": "none"}, "notes_on_the_results": {"notes": ["Part of Ho 5d lies far down, among the s bands, which pull its lower mark down to −11.4 eV, and can pull its centre too, which comes out at −3.31 eV, so neither is given as a value.", "The highest energy at which Ba 5p holds most of the states is −11.61 eV, with no empty range between that and the next filled states."]}, "run_times": {"this_property": ["Our DFT code, r²SCAN+rVV10 single point with density of states, 2 runs (28 atoms, 54 k-points, 280-point k-mesh for the density of states): 79 to 88 s each on 16 vCPUs (AMD EPYC).", "Of these, the runs added for the analysis of the shells (methods run: r²SCAN+rVV10) used 23 vCPU-minutes.", "Of these, the runs added for the analysis of the band edges (methods run: r²SCAN+rVV10) used 21 vCPU-minutes.", "A calculation may also rest on runs that weren't added for it."]}}